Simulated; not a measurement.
{"property": "core-level binding energies and their shifts (XPS)", "surface": "α-cristobalite SiO₂(101) with 4.9 single silanols per nm²", "species": "EtCOOH (propionic acid), adsorbed whole. No atom of it is within bonding distance of the surface. It donates 1 hydrogen bond and accepts 2 hydrogen bonds.", "structure_from": "r²SCAN+rVV10 in our DFT code relaxed it, after a search with a learned potential. It's the lowest structure found in which the adsorbate stays whole, and its reactions, which may lead lower, weren't searched for. In that functional it lies at -0.99 eV from the clean slab and the free adsorbate.", "series": ["Core levels after adsorption of the carboxylic acids, RCOOH, on α-cristobalite SiO₂(101) with 4.9 single silanols per nm², changing the group R", "Core levels after adsorption of ethyl compounds, EtX, on α-cristobalite SiO₂(101) with 4.9 single silanols per nm², changing the head group X", "Core levels after adsorption of EtCOOH on hydroxylated crystalline oxides, changing the oxide", "Core levels after adsorption of EtCOOH on hydroxylated SiO₂, changing its form and face", "Core levels after adsorption of EtCOOH on the metals, nitrides and oxides that meet in selective deposition, changing the surface"], "slab": "The slab was cut from the bulk crystal, with two sheets of tetrahedra. Its lowest layers are held at the bulk's places, and their cut bonds are capped with H. Its top was annealed with the learned potential PET-MAD-S 1.6, and r²SCAN+rVV10 then chose among several forms. Here its cell has 66 O, 32 Si, 22 H and 3 C in all, on 1.63 nm², which makes 0.61 of the added species per nm².", "definition": "A binding energy is the energy that takes one electron out of that atom's core shell, with the other electrons relaxed and the nuclei held, as in the main line of an X-ray photoelectron spectrum (XPS). It counts from the clean face's vacuum level, with the substrate's own lines held where they are on the clean face, as spectra are aligned in practice. A measured spectrum counts from the sample's Fermi level, and so lies several eV lower, so it's the distances between the lines here, the substrate's included, that compare with one. A shift is this line less the other, so that a positive one is a higher binding energy. Its initial-state part is the change in the depth of the shell's Kohn–Sham level without a hole, and its final-state part is the rest, which is negative where the hole is better screened. Satellites, multiplets and vibrations are left out.", "method": "Plane-wave PAW DFT in VASP 6.6.1, in r²SCAN, HSE06 and PBEsol, all on that one structure, with a cutoff of 450 eV, real-space projectors, Gaussian smearing of 0.05 eV, the Γ point, and the Coulomb kernel cut off across the vacuum. The PAW files are O, Si_GW, H and C. Each energy is the difference of two self-consistent total energies, with and without the hole (ΔSCF). The hole is spherical and has no spin, and the rest of the core is frozen. The runs have no spin. The electron leaves the slab. Our own classical correction turns the thin slab, with a hole in every cell, into a thick solid with one hole. It treats the hole as a charge in a layered dielectric (after Komsa and Pasquarello, Phys. Rev. Lett. 110, 095505, 2013), whose permittivity is the slab's own answer to a field in r²SCAN. With a hole the bands' fillings are held, with few or no empty bands, so VASP's warnings of too few bands and of their order are expected. The energy is minimised until a step gains under 3 meV, or for at most 16 steps (twice, if those still gain over 30), in PBEsol from the ground state's orbitals, and then in each other functional from the last one's. That aims at the state which grows out of the ground state, though where the hole pulls an empty level down, electrons can drift into it. Charges are Bader's, from critic2, and count the hole's own. They're only a rough guide to a shift, since a hole makes its atom's basin swell, and the border between two atoms of one element moves easily. So a species' gain of Bader electrons overstates what the hole draws from the slab, most of all where its atom is bonded to the surface. A bond here is a distance within about 0.4 Å of the sum of two covalent radii.", "scale": "The calculation gives only differences, so each functional is made to match one measured line of each element, which no shift depends on: O 1s at 539.9 eV in H2O gas (as given by Ozaki et al., 2016); C 1s at 290.84 eV in CH4 gas (as given by Wang and Chong, 2025); Si 2p3/2 at 107.1 eV in SiH4 gas (our estimate from the 107.3 eV that Ozaki et al., 2016 give for Si 2p, which we take for the doublet's centre).", "known_errors": "Our lab check was on OH, water and small molecules on oxides, half of them on TiO₂. r²SCAN missed 14 measured shifts between two lines of one element in one sample by 0.30 eV on average, or 11% of their mean size (HSE06 by 0.31 eV and PBEsol by 0.29 eV), and by 1.1 at most, and had the right sign in 14 of the 14 of 0.2 eV or more. It missed 4 distances between lines of unlike elements by 0.34 eV on average, or 0.16% (HSE06 by 0.26 eV and PBEsol by 0.53 eV), and by 0.5 at most. That met our own marks. It had no case like this one, with such a species on this sort of substrate, so these values' errors may be larger. On the molecules by which we chose the PAW files, r²SCAN's shifts differed on average from those of all-electron PySCF, whose whole core relaxes, by 0.03 eV for O (2%; 8 molecules; 0.05 eV in the final-state part alone), 0.05 eV for C (1%; 10 molecules; 0.03 eV in the final-state part alone) and 0.18 eV for Si (7%; 6 molecules; 0.11 eV in the final-state part alone). In tests on a few insulators and semiconductors, a line moved by 0.03 eV on average and 0.16 at most with the holes twice as far apart, at the same coverage (21 holes, in PBEsol); by 0.03 eV on average and 0.10 at most with a thicker slab (9 holes, in PBEsol); by 0.01 eV on average and 0.08 at most with a finer k-mesh (15 holes, in PBEsol); by 0.03 eV on average and 0.13 at most with a cutoff of 600 eV and exact projectors (9 holes, in r²SCAN). Between our thin slabs of one compound, the distance of the substrate's own lines from each other varies by up to about 0.4 eV (0.7 in SrTiO₃). No shift of a surface species from a free molecule was checked against measurements, and such a one also has the error of the face's vacuum level. The lines are for this coverage, and include the field of the species in the other cells. In three PBEsol tests outside metals, a quarter of the coverage moved a line by 0.14 to 0.37 eV, or 14 to 27% of the species' change to the vacuum level. A line also depends on its structure: bonds 0.02 Å shorter moved one molecule's Hf 4f by 0.22 eV.", "substrate": {"about": "Its own lines are of a hole on one atom near the clean slab's middle, which is only 4 Å under its outermost atoms, moved by their initial-state shifts to the mean of that element's atoms there.", "binding_energy_eV": {"Si 2p3/2": {"r²SCAN": 108.64, "HSE06": 108.69, "PBEsol": 108.4}, "O 1s": {"r²SCAN": 537.97, "HSE06": 537.95, "PBEsol": 537.94}}, "electronic_permittivity_in_the_slab's_middle_in_r²SCAN": 2.2, "change_of_the_vacuum_level_from_the_clean_face's_in_r²SCAN_eV": -0.22}, "lines": [{"line": "O 1s", "atom": "O1", "which_is": "O in EtCOOH (which has no bond to the surface), bonded to C", "atoms_like_it_with_itself": 1, "bond_lengths_ang": {"C": [1.23]}, "hydrogen_bonds": ["accepted from O, 1.70 Å from the H", "accepted from O, 2.14 Å from the H"], "height_over_the_clean_face's_outermost_heavy_atom_ang": 1.1, "binding_energy_eV": {"r²SCAN": 537.99, "HSE06": 537.97, "PBEsol": 538.03}, "shifts": [{"from": "the substrate's own line", "eV": {"r²SCAN": 0.02, "HSE06": 0.02, "PBEsol": 0.09}, "initial-state_part_in_r²SCAN_eV": -0.01, "final-state_part_in_r²SCAN_eV": 0.03}, {"from": "free EtCOOH's O bonded to C", "eV": {"r²SCAN": -0.06, "HSE06": -0.09, "PBEsol": -0.1}, "initial-state_part_in_r²SCAN_eV": 0.91, "final-state_part_in_r²SCAN_eV": -0.97}], "in_r²SCAN": {"bader_charge_without_and_with_the_hole_e": [-1.24, -0.7], "species'_gain_of_bader_electrons_with_the_hole": 0.1, "correction_for_the_hole's_images_already_included_eV": 2.19}}, {"line": "C 1s", "atom": "C2", "which_is": "C in EtCOOH (which has no bond to the surface), bonded to 2 O and C", "atoms_like_it_with_itself": 1, "bond_lengths_ang": {"O": [1.23, 1.32], "C": [1.5]}, "height_over_the_clean_face's_outermost_heavy_atom_ang": 1.4, "binding_energy_eV": {"r²SCAN": 294.88, "HSE06": 295.13, "PBEsol": 294.72}, "shifts": [{"from": "free EtCOOH's C bonded to 2 O and C", "eV": {"r²SCAN": -0.09, "HSE06": -0.07, "PBEsol": -0.15}, "initial-state_part_in_r²SCAN_eV": 0.84, "final-state_part_in_r²SCAN_eV": -0.93}], "in_r²SCAN": {"bader_charge_without_and_with_the_hole_e": [1.61, 0.48], "species'_gain_of_bader_electrons_with_the_hole": 0.1, "correction_for_the_hole's_images_already_included_eV": 2.2}}, {"line": "O 1s", "atom": "O3", "which_is": "O in EtCOOH (which has no bond to the surface), bonded to H and C", "atoms_like_it_with_itself": 1, "bond_lengths_ang": {"H": [0.99], "C": [1.32]}, "hydrogen_bonds": ["donated to O, 1.71 Å from the H"], "height_over_the_clean_face's_outermost_heavy_atom_ang": 1.4, "binding_energy_eV": {"r²SCAN": 539.33, "HSE06": 539.35, "PBEsol": 539.29}, "shifts": [{"from": "the substrate's own line", "eV": {"r²SCAN": 1.36, "HSE06": 1.4, "PBEsol": 1.35}, "initial-state_part_in_r²SCAN_eV": 0.99, "final-state_part_in_r²SCAN_eV": 0.37}, {"from": "free EtCOOH's O bonded to H and C", "eV": {"r²SCAN": -0.67, "HSE06": -0.67, "PBEsol": -0.72}, "initial-state_part_in_r²SCAN_eV": 0.33, "final-state_part_in_r²SCAN_eV": -1.0}], "in_r²SCAN": {"bader_charge_without_and_with_the_hole_e": [-1.26, -0.74], "species'_gain_of_bader_electrons_with_the_hole": 0.11, "correction_for_the_hole's_images_already_included_eV": 2.19}}, {"line": "C 1s", "atom": "C4", "which_is": "C in EtCOOH (which has no bond to the surface), bonded to 3 H and C", "atoms_like_it_with_itself": 1, "bond_lengths_ang": {"H": [1.09, 1.09, 1.09], "C": [1.52]}, "height_over_the_clean_face's_outermost_heavy_atom_ang": 1.5, "binding_energy_eV": {"r²SCAN": 290.62, "HSE06": 290.64, "PBEsol": 290.57}, "shifts": [{"from": "free EtCOOH's C bonded to 3 H and C", "eV": {"r²SCAN": -0.31, "HSE06": -0.31, "PBEsol": -0.38}, "initial-state_part_in_r²SCAN_eV": 0.47, "final-state_part_in_r²SCAN_eV": -0.78}], "in_r²SCAN": {"bader_charge_without_and_with_the_hole_e": [0.01, -1.14], "species'_gain_of_bader_electrons_with_the_hole": 0.05, "correction_for_the_hole's_images_already_included_eV": 2.22}}, {"line": "C 1s", "atom": "C5", "which_is": "C in EtCOOH (which has no bond to the surface), bonded to 2 H and 2 C", "atoms_like_it_with_itself": 1, "bond_lengths_ang": {"H": [1.09, 1.1], "C": [1.5, 1.52]}, "height_over_the_clean_face's_outermost_heavy_atom_ang": 2.0, "binding_energy_eV": {"r²SCAN": 291.12, "HSE06": 291.17, "PBEsol": 291.1}, "shifts": [{"from": "free EtCOOH's C bonded to 2 H and 2 C", "eV": {"r²SCAN": -0.31, "HSE06": -0.3, "PBEsol": -0.36}, "initial-state_part_in_r²SCAN_eV": 0.38, "final-state_part_in_r²SCAN_eV": -0.69}], "in_r²SCAN": {"bader_charge_without_and_with_the_hole_e": [0.01, -1.1], "species'_gain_of_bader_electrons_with_the_hole": 0.07, "correction_for_the_hole's_images_already_included_eV": 2.26}}], "agreement_of_the_functionals": {"shifts_whose_sign_they_agree_on": 4, "shifts_whose_sign_they_disagree_on": 0, "other_shifts_within_0.1_eV_of_zero_in_one_or_more": 3, "their_mean_span": "0.06 eV, or 14% of the shifts' mean size"}, "clean_face's_top_atoms'_binding_energies_in_r²SCAN_eV": ["O bonded to H and Si, 0.3 Å deep: 538.52", "O bonded to 2 Si, 1.3 Å deep: 538.13", "O bonded to 2 Si, 1.9 Å deep: 538.04", "O bonded to 2 Si, 2.9 Å deep: 537.98"], "structure": {"about": "In Å, with z along the outward normal. The atoms with lines are numbered, and the rest of the species and the slab's nearest atoms follow.", "cell_ang": [[12.857, 0.0, 0.0], [-2.052, 12.692, 0.0], [0.0, 0.0, 22.0]], "atoms": ["O1 0.00 0.00 0.00", "C2 -0.31 -1.14 0.32", "O3 0.53 -2.15 0.24", "C4 -2.81 -0.66 0.39", "C5 -1.66 -1.55 0.85", "H -3.74 -0.99 0.85", "H -2.64 0.38 0.67", "H -2.94 -0.70 -0.69", "H -1.57 -1.53 1.94", "H -1.83 -2.59 0.57", "H 1.36 -1.87 -0.21", "H -0.97 1.13 -0.82", "O 2.57 -1.72 -1.41", "H 1.59 1.19 -0.79", "H 3.49 -1.52 -1.16", "O -1.34 1.67 -1.55", "O -2.99 0.43 -3.29", "Si 2.31 -2.32 -2.91", "O -1.78 -2.84 -2.44", "O -3.35 -4.56 -1.09", "O 0.75 -2.65 -3.10", "O -0.63 -0.49 -2.98", "O 2.28 1.83 -1.01", "Si -1.48 0.89 -2.96", "O -5.48 0.27 -2.44", "H -2.98 -5.44 -0.94", "O -4.37 -3.02 -2.89", "Si -3.03 -3.87 -2.53"]}, "run_times": ["the ground state of a slab in VASP, in PBEsol and then r²SCAN and then HSE06, with its answer to a field (123 atoms): 1,131 s on 16 vCPUs (AMD EPYC).", "a core hole of a slab in VASP, in PBEsol and then r²SCAN and then HSE06, 5 runs (123 atoms): 506 to 856 s each on 16 vCPUs (AMD EPYC, Intel Xeon)."]}